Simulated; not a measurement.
{"formula": "K3Na2TlCl6", "space_group": "C2/m", "property": "electric field gradients and quadrupole couplings", "method": {"name": "r²SCAN+rVV10", "program": "dft", "known_error": "In our tests on 74 crystals, 83 quadrupole couplings of various elements lay typically 10% from the measured ones, and within 25% four times in five, though small ones can be far off."}, "notes": ["The gradients are for atoms at rest. Vzz is the tensor's principal value of largest size. A coupling is the size of eQVzz/h, for the isotope's tabulated quadrupole moment Q (Stone, IAEA, INDC(NDS)-0833, 2021). A site's number counts its element's sites in the structure's order.", "Spin–orbit coupling is left out, which can move the gradients at and beside Tl. In our tests it moved some heavy elements' by next to nothing, and Bi's in Bi₂Se₃ by over half.", "We haven't compared a gradient at Tl with measurement, so the known error doesn't cover it.", "The remaining notes are on the crystal's structure and ground state.", "Without spin–orbit coupling, the gap in r²SCAN+rVV10 of a halide of Tl or Pb is typically about 10% too narrow.", "With spin–orbit coupling a gap in r²SCAN+rVV10 is usually too narrow, so it needn't be nearer the real one than the gap without."], "structure": {"cell": {"a": 18.53, "b": 4.27, "c": 8.62, "beta": 102.38}, "sites": [["K", "2a", 0, 0, 0], ["K", "4i", 0.3384, 0, 0.6649], ["Na", "4i", 0.328, 0, 0.1565], ["Tl", "2c", 0, 0, 0.5], ["Cl", "4i", 0.1716, 0, 0.6098], ["Cl", "4i", 0.1721, 0, 0.0729], ["Cl", "4i", 0.4873, 0, 0.2352]], "relaxed_in": "r²SCAN+rVV10", "starting_structure": "a calculated one from the Alexandria database"}, "values": {"sites": {"K1": {"Vzz_1e21_V_per_m2": 1.28, "asymmetry": 0.17, "isotope": "39K", "quadrupole_coupling_size_MHz": 1.87, "highest_NQR_line_MHz": 0.939}, "K2": {"Vzz_1e21_V_per_m2": 0.67, "asymmetry": 0.21, "isotope": "39K", "quadrupole_coupling_size_MHz": 0.972, "highest_NQR_line_MHz": 0.489}, "Na": {"Vzz_1e21_V_per_m2": 0.22, "asymmetry": 0.71, "isotope": "23Na", "quadrupole_coupling_size_MHz": 0.544, "highest_NQR_line_MHz": 0.294}, "Tl": {"Vzz_1e21_V_per_m2": -4.77, "asymmetry": 0.56}, "Cl1": {"Vzz_1e21_V_per_m2": -0.73, "asymmetry": 0.26, "Vzz_axis": "at 63° to its shortest bond (to Na)", "isotope": "35Cl", "quadrupole_coupling_size_MHz": 1.44, "highest_NQR_line_MHz": 0.728}, "Cl2": {"Vzz_1e21_V_per_m2": -0.4, "asymmetry": 0.13, "Vzz_axis": "at 28° to its shortest bond (to Na)", "isotope": "35Cl", "quadrupole_coupling_size_MHz": 0.788, "highest_NQR_line_MHz": 0.395}, "Cl3": {"Vzz_1e21_V_per_m2": 0.83, "asymmetry": 0.35, "Vzz_axis": "at 27° to its shortest bond (to Na)", "isotope": "35Cl", "quadrupole_coupling_size_MHz": 1.64, "highest_NQR_line_MHz": 0.835}}}, "ground_state": {"method": "r²SCAN+rVV10", "program": "dft", "energy_above_hull_meV_per_atom": 34, "magnetic_order": "none"}, "notes_on_the_results": {"notes": ["By Löwdin's projections, Cl1's p orbital along the axis of Vzz holds 1.91 electrons, and the two across it 1.91 each on average; Cl2's p orbital along the axis of Vzz holds 1.93 electrons, and the two across it 1.93 each on average; Cl3's p orbital along the axis of Vzz holds 1.90 electrons, and the two across it 1.88 each on average. These counts move charge from anions to cations, so they compare only between sites with like neighbours, and to about 0.03 electron. In our tests an imbalance of under 0.2 electron followed the gradient poorly."]}, "run_times": {"this_property": ["r²SCAN+rVV10 single point with electric field gradients (12 atoms, 135 k-points): 12 s on 16 vCPUs (Intel Xeon).", "r²SCAN+rVV10 single point (12 atoms, 135 k-points): 15 s on 16 vCPUs (Intel Xeon).", "Together these used 7.2 vCPU-minutes."]}}